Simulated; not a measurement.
{"step": "NH3* → NH2* + H*", "face": "Rh(211)", "about": "Part of a network of reactions for the thermal atomic layer deposition of Rh on itself. The slab was cut from the crystal at rev-vdW-DF2's lattice (a = 3.811 Å), and is 8.4 Å thick, with its lowest 50% of atoms held. It has (111) terraces three atoms wide, between (100) steps. In rev-vdW-DF2's tests of this slab with Cl, CO and an adatom, a finer k-mesh than the energies' moved an energy of adsorption by up to 0.02 eV (1.3%), a wider cell (where the site was the same) by 0.006 eV (0.4%), and more held layers by 0.03 eV (1.7%), where the percentages are of those energies' mean size. The clean slab has no moment in rev-vdW-DF2, but r²SCAN+rVV10 has a magnetic state that is 2 meV an atom lower, which isn't used.", "method": "Plane-wave PAW DFT in our DFT code. rev-vdW-DF2 made the structures and vibrations, from starts that learned potentials proposed, and r²SCAN+rVV10, optB88-vdW and RPBE are single points on those structures. optB88-vdW is close kin to rev-vdW-DF2, so their agreement shows little, and RPBE has no dispersion, so it binds large fragments too weakly. A star marks what is adsorbed. Each fragment is alone in its cell on a clean face, where a film that grows is crowded and rough. Energies are electronic, with no zero-point energy unless they say so. The slab is Rh72, with its lowest 36 atoms held, in a cell of 1.07 nm² by 25 Å, with a dipole correction. Its k-mesh is 2×2 shifted for structures and 3×3 for energies, which are extrapolated from a Gaussian smearing of 0.2 eV. Each energy had a search for lower electronic states. rev-vdW-DF2's also tested for a magnet, and the other methods have spin only where it found one. Wavenumbers are with the slab held still, so by the reduced mass the stretch of a bond to one of its atoms is too low, by up to about half where that atom is much the lighter. Reactants and products are each at their lowest found, and apart, from runs that aren't among those timed here. Free molecules and solids were relaxed in rev-vdW-DF2 too, in cells and meshes of their own, and each method has one cutoff for them and the slab. Atoms count as bonded within 1.22 times the sum of their covalent radii plus 0.1 Å, and hollows of different stacking aren't told apart.", "search": "The learned potential PET-MAD began 18 scans and 40 guesses with the bonds half made, and refined the lowest, which it also tried at 24 other places. Another learned potential climbed from 32 copies of the lowest tops. DFT tried 4 of the lowest paths, and a lower one may exist. Moves between sites and conformers are taken to be faster than the step. One calculator jumped between all these structures, which is the likely cause of any warning on its trajectory's energy.", "known_errors": ["Against 15 barriers of small molecules on Ru, Rh, Ir and NiAl, derived from measurements (three are those of functionals that match molecular beams, one of them RPBE), the mean absolute error was 0.41 eV (46% of the mean size) in rev-vdW-DF2, 0.50 (55%) in r²SCAN+rVV10, 0.35 (39%) in optB88-vdW and 0.16 (18%) in RPBE. On average rev-vdW-DF2 put the 7 from the gas 0.56 eV (77%) too low, the 5 splittings on the surface 0.29 eV (31%) too low and the 3 recombinations 0.28 eV (22%) too high. In rev-vdW-DF2, 29 differences between them of over 0.2 eV (0.87 on average) were 58% off, and 86% had the right sign. So rev-vdW-DF2 missed our pass mark (0.2 eV and 25%, with differences under 50% off and 85% right in sign). RPBE met it. Trends between faces are barely tested. No measured case had a halogen, a precursor or a large ligand, or was on Mo or a silicide.", "A random 162 steps were searched again on PET-MAD alone, about three times as hard and from another seed. In rev-vdW-DF2 its top was over 0.1 eV lower (about 14% of a typical barrier) in 24, and that much higher in 11. Only 10 of the lower ones were converged saddles that lead to the products, and those were at most 0.5 eV lower.", "As a test of the program alone, VASP made r²SCAN+rVV10 single points on the same structures for 1099 steps of smaller fragments without spin. Its barriers differed from our DFT code's by a mean 0.004 eV (0.6% of their mean size), and by at most 0.03."], "outcome": "The top is a saddle that was converged on DFT's forces, with a negative curvature along its mode. DFT relaxations from its two sides gave the structures before and after it. Those could stop at 0.05 eV/Å, so either may be a shelf and no true minimum.", "top_above_the_reactants_eV": {"rev-vdW-DF2": 0.86, "r²SCAN+rVV10": 0.86, "optB88-vdW": 0.91, "RPBE": 0.97, "range": "0.11 eV, 12% of their mean size (0.05 eV without RPBE)"}, "top_above_the_free_molecule_eV": {"rev-vdW-DF2": -0.34, "r²SCAN+rVV10": -0.47, "optB88-vdW": -0.29, "RPBE": 0.26, "range": "0.73 eV, 215% of their mean size (0.18 eV without RPBE)", "signs": "differ, but only by RPBE's"}, "reaction_energy_eV": {"rev-vdW-DF2": -0.35, "r²SCAN+rVV10": -0.43, "optB88-vdW": -0.32, "RPBE": -0.24, "range": "0.19 eV, 57% of their mean size (0.11 eV without RPBE)", "signs": "agree"}, "rates": {"about": "By transition-state theory, at kT/h over the highest in free energy of the top and the two sides, with no tunnelling, diffusion or count of equivalent paths. Where two fragments meet, a constant is per site, and is to be multiplied by both coverages. The adsorbate's atoms vibrate harmonically on a rigid slab, with imaginary modes and those under 50 cm⁻¹ raised to that, which understates the entropy of what is loosely bound.", "°C": [200, 300, 400], "forward": {"rev-vdW-DF2_zero_point_change_to_the_top_eV": -0.16, "rev-vdW-DF2_prefactor_over_the_top_at_300_°C_per_s": "5.3e+11", "log10_rate_constant_per_s": {"rev-vdW-DF2": [4.2, 5.6, 6.5], "r²SCAN+rVV10": [4.3, 5.6, 6.5], "optB88-vdW": [3.7, 5.1, 6.1], "RPBE": [3.1, 4.6, 5.7], "range": [1.2, 1.0, 0.8], "range_without_RPBE": [0.6, 0.5, 0.4]}}, "backward": {"rev-vdW-DF2_zero_point_change_to_the_top_eV": -0.01, "rev-vdW-DF2_prefactor_over_the_top_at_300_°C_per_s": "1.1e+13", "log10_rate_constant_per_s": {"rev-vdW-DF2": [0.2, 2.5, 4.1], "r²SCAN+rVV10": [-0.6, 1.8, 3.5], "optB88-vdW": [0.0, 2.4, 4.0], "RPBE": [0.2, 2.5, 4.1], "range": [0.8, 0.7, 0.6], "range_without_RPBE": [0.8, 0.7, 0.6]}}, "from_the_gas": {"about": "Of an ideal gas that is trapped at every collision, and then either leaves or takes this step, on 15 sites a nm².", "collisions_per_site_and_s_at_10_Pa": [20000.0, 18000.0, 16000.0], "log10_chance_per_collision": {"rev-vdW-DF2": [0.0, -0.1, -0.2], "r²SCAN+rVV10": [0.0, 0.0, 0.0], "optB88-vdW": [-0.1, -0.2, -0.4], "RPBE": [-5.1, -4.7, -4.4], "range": [5.1, 4.7, 4.4], "range_without_RPBE": [0.1, 0.2, 0.4]}}}, "in_rev-vdW-DF2": {"apart": {"NH3*": "N to 1 Rh", "H*": "H to 2 Rh", "NH2*": "N to 2 Rh"}, "along_the_path": {"before": {"eV_against_the_top_on_the_structures_mesh": -0.87, "parting_N1–H4_Å": 1.02, "bonded": "N to 1 Rh"}, "top": {"eV_against_the_top_on_the_structures_mesh": 0.0, "parting_N1–H4_Å": 1.43, "bonded": "N to 2 Rh; H to 1 Rh"}, "after": {"eV_against_the_top_on_the_structures_mesh": -1.18, "parting_N1–H4_Å": 2.82, "bonded": "N to 2 Rh; H to 2 Rh"}}, "at_the_top": {"bonds_to_the_slab_Å": {"N1–Rh(s)": [2.13, 2.17], "H4–Rh(s)": [1.65]}, "own_bonds_Å": {"N1–H2": 1.03, "N1–H3": 1.02}, "bader_charge_e": -0.04, "bader_charges_e": {"N1": -0.95, "H2": 0.39, "H3": 0.39, "H4": 0.13}, "work_function_eV": {"clean": 5.15, "with_it": 4.49}, "d_band_centre_of_the_bonded_atoms_when_clean_eV": -1.6, "largest_move_of_a_slab_atom_Å": 0.09, "wavenumbers_cm-1": "1101i 84 256 301 436 590 916 1003 1480 1756 3342 3436", "structure_Å": "N1 0.00 0.00 1.65; H2 0.47 0.84 2.02; H3 -0.50 -0.47 2.41; H4 1.18 -0.81 1.64; Rh(s) -1.27 0.56 0.04; Rh(s) 0.88 -1.18 0.06"}}, "notes": ["No barrier was sought between the gas and its adsorbed state."], "run_times": ["a search for a fragment's poses with the learned potential PET-MAD (76 atoms): 84 s on 16 vCPUs (Intel Xeon).", "a search for a step's saddles with the learned potential PET-MAD (76 atoms): 736 s on 16 vCPUs (AMD EPYC).", "rev-vdW-DF2 search for a saddle and its ends in our DFT code, with the learned potential PET-MAD choosing the steps, 2 runs (76 atoms): 749 to 1,142 s each on 16 vCPUs (AMD EPYC, Intel Xeon).", "rev-vdW-DF2 relaxation of a slab in our DFT code (72 atoms): 34 s on 16 vCPUs (AMD EPYC).", "rev-vdW-DF2 single point on a slab in our DFT code, with a search for lower electronic states, 3 runs (72 to 76 atoms): 25 to 396 s each on 16 vCPUs (AMD EPYC).", "r²SCAN+rVV10 single point on a slab in our DFT code, with a search for lower electronic states, 2 runs (72 to 76 atoms): 122 to 155 s each on 16 vCPUs (AMD EPYC).", "optB88-vdW single point on a slab in our DFT code, with a search for lower electronic states, 2 runs (72 to 76 atoms): 38 to 54 s each on 16 vCPUs (AMD EPYC).", "RPBE single point on a slab in our DFT code, with a search for lower electronic states, 2 runs (72 to 76 atoms): 29 to 35 s each on 16 vCPUs (AMD EPYC).", "searches for saddles and their ends with a learned potential, and not DFT (76 atoms): 6 s on one shared H100.", "rev-vdW-DF2 force constants of an adsorbate by finite differences in our DFT code (76 atoms): 802 s on 16 vCPUs (Intel Xeon)."]}